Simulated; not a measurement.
{"formula": "Na2CuP", "space_group": "Cmcm", "property": "dielectric response", "method": {"name": "r²SCAN perturbation theory, at 0 K", "program": "dft", "known_error": "In our tests against measurements, in r²SCAN, electronic permittivities over 5, in transition metals' compounds, were typically 16% too high (12 crystals), and static ones under 20 in those compounds were 13% off (10, mostly measured at room temperature)."}, "notes": ["In our tests on crystals that have gaps under 1.5 eV and no Pb or Bi, the electronic permittivity was up to 40% off.", "Our six compounds of Cu had electronic permittivities 15 to 38% too high.", "The indices and the reflectance, at normal incidence, hold well below the gap and above the vibrations, and the polarisability is by Clausius and Mossotti's relation. A single permittivity is a mean over directions, and the single index and the reflectance follow from the mean electronic permittivity. The principal indices are listed lowest first, and the birefringence is their spread.", "Tensors have x along a and y in the plane of a and b, and a Born tensor is that of the atom at its site's listed position, with a row for each direction of the field.", "The listed frequencies are harmonic, at Γ and transverse, with each degenerate set given once. Stability away from Γ wasn't calculated."], "caution": "Some of these results are doubtful; see the notes after them.", "structure": {"cell": {"a": 8.632, "b": 6.928, "c": 5.186}, "sites": [["Na", "8g", 0.1728, 0.3573, 0.25], ["Cu", "4a", 0, 0, 0], ["P", "4c", 0, 0.7398, 0.25]], "relaxed_in": "r²SCAN", "starting_structure": "a measured one from the Crystallography Open Database"}, "values": {"static_permittivity": 14.4, "electronic_permittivity": 8.77, "ionic_permittivity": 5.6, "refractive_index": 2.96, "principal_refractive_indices": [2.442, 2.778, 3.552], "birefringence": 1.11, "reflectance_below_the_gap": 0.245, "electronic_polarisability_Å3_per_formula_unit": 13.4, "static_permittivity_tensor": [[9.72, 0, 0], [0, 14.4, 0], [0, 0, 18.9]], "electronic_permittivity_tensor": [[5.96, 0, 0], [0, 7.72, 0], [0, 0, 12.6]], "born_charges_e": [{"site": "Na", "mean": 1.11, "tensor": [[1.16, 0.07, 0], [0.21, 1.13, 0], [0, 0, 1.03]]}, {"site": "Cu", "mean": 0.18, "tensor": [[-0.65, 0, 0], [0, 0.44, -0.6], [0, -1.34, 0.73]]}, {"site": "P", "mean": -2.39, "tensor": [[-1.67, 0, 0], [0, -2.7, 0], [0, 0, -2.8]]}], "infrared_active_frequencies_cm-1": [111, 122, 132, 132, 159, 163, 194, 220, 311, 374], "permittivity_that_each_adds": [0.65, 0.3, 0.86, 1.59, 0.36, 0.24, 0.02, 0.72, 0.6, 0.27], "other_optical_frequencies_cm-1": [108, 116, 142, 144, 144, 144, 195, 198, 210, 266, 343], "highest_polar_longitudinal_frequency_cm-1": 396}, "ground_state": {"method": "r²SCAN", "program": "dft", "energy_above_hull_meV_per_atom": 0, "magnetic_order": "none"}, "notes_on_the_results": {"notes": ["The k-mesh may be coarse for the vibrations. It wasn't refined further, since a small error in their forces would change the static permittivity by under 4%.", "The least direct gap is only 1.01 eV in r²SCAN, whose gaps are usually too narrow, so the electronic permittivity and the figures that grow with it may be too large. In our tests r²SCAN's ε∞ was 7% above measurement in GaAs, but 29% in Cu₂O, whose band edge has d states.", "Of the 5.60 that the ions add to the mean permittivity, 1.59 comes from the vibration at 132 cm⁻¹ (kinetic energy 65% Na and 30% Cu), 0.86 from that at 132 cm⁻¹ (52% Cu, 24% Na and 24% P) and 0.72 from that at 220 cm⁻¹ (68% P and 30% Na). The lowest vibration that adds 0.1 or more is at 111 cm⁻¹ (57% Cu and 42% Na), and adds 0.65. The polar vibrations' mean frequency, weighted by what each adds and taken over inverse squares, is 147 cm⁻¹.", "The lowest optical vibration's kinetic energy is 99% Cu, and the highest one's 56% P and 43% Cu.", "The structure's symmetry forbids piezoelectricity.", "The remaining notes are on the crystal's structure and ground state.", "At its size, the gap in r²SCAN is typically 20 to 40% too narrow, by our tests, and can be under half the real one."]}, "run_times": {"this_property": ["r²SCAN DFPT Γ-point phonons, permittivity and Born charges with their ground state (8 atoms, 144 k-points, 480-point k-mesh for the density and further k-points of its own for the field's response): 1.9 min on 4 vCPUs (Intel Xeon 6975P-C)."]}}